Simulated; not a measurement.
{"formula": "Ag2AuAlF6", "space_group": "C2/m", "property": "electronic permittivity and Born charges", "method": {"name": "HSE06 perturbation theory, with the ions held, on the structure from r²SCAN", "program": "dft", "known_error": "In our tests of HSE06 on 19 crystals without moments, the electronic permittivity was typically 2% from the measured one, and at worst 35% too low."}, "notes": ["The indices and the reflectance, at normal incidence, hold well below the gap and above the vibrations, and the polarisability is by Clausius and Mossotti's relation. A single permittivity is a mean over directions, and the single index and the reflectance follow from the mean electronic permittivity. The principal indices are listed lowest first, and the birefringence is their spread.", "Tensors have x along a and y in the plane of a and b, and a Born tensor is that of the atom at its site's listed position, with a row for each direction of the field. An element's sites are numbered in the structure's order.", "The structure's stability wasn't tested in HSE06.", "The values leave out spin–orbit coupling.", "The remaining notes are on the crystal's structure and ground state.", "r²SCAN puts Cu's and Ag's filled d levels too high, so such a compound's gap is typically 1 to 2 eV too narrow, and can close."], "structure": {"cell": {"a": 6.937, "b": 8.334, "c": 5.043, "beta": 111.84}, "sites": [["Ag", "4g", 0, 0.1757, 0], ["Au", "2c", 0, 0, 0.5], ["Al", "2d", 0, 0.5, 0.5], ["F", "4i", 0.3141, 0, 0.6873], ["F", "8j", 0.149, 0.3477, 0.7383]], "relaxed_in": "r²SCAN", "starting_structure": "a calculated one from the Alexandria database"}, "values": {"electronic_permittivity": 3.24, "refractive_index": 1.8, "principal_refractive_indices": [1.693, 1.706, 1.984], "birefringence": 0.291, "reflectance_below_the_gap": 0.082, "electronic_polarisability_Å3_per_formula_unit": 13.8, "electronic_permittivity_tensor": [[3.06, 0, -0.41], [0, 2.91, 0], [-0.41, 0, 3.74]], "born_charges_e": [{"site": "Ag", "mean": 1.38, "tensor": [[1.66, 0, 0.1], [0, 1.17, 0], [0.04, 0, 1.31]]}, {"site": "Au", "mean": 1.0, "tensor": [[1.79, 0, 0.67], [0, 0.78, 0], [0.58, 0, 0.44]]}, {"site": "Al", "mean": 3.12, "tensor": [[3.57, 0, -0.11], [0, 2.98, 0], [0.32, 0, 2.8]]}, {"site": "F1", "mean": -1.05, "tensor": [[-1.75, 0, 0.02], [0, -0.62, 0], [-0.15, 0, -0.79]]}, {"site": "F2", "mean": -1.19, "tensor": [[-1.3, -0.02, -0.2], [-0.35, -1.21, 0.18], [-0.17, 0.24, -1.07]]}]}, "ground_state": {"method": "r²SCAN", "program": "dft", "energy_above_hull_meV_per_atom": 47, "magnetic_order": "none"}, "run_times": {"this_property": ["HSE06 single point (10 atoms, 36 k-points): 10 s on 16 vCPUs (Intel Xeon).", "HSE06 DFPT permittivity and Born charges with their ground state (10 atoms, 36 k-points, further k-points of its own for the field's response): 32 s on 16 vCPUs (AMD EPYC).", "Together these used 11 vCPU-minutes."]}}